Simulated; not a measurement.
{"fragment": "ZrF", "formula": "ZrF", "face": "ZrSi₂(021)", "about": "Part of a network of reactions for the thermal atomic layer deposition of ZrSi2 on itself. The slab was cut from the crystal at rev-vdW-DF2's lattice (a = 3.698, b = 14.789, c = 3.674 Å), and is 8.9 Å thick, with its lowest 56% of atoms held and Si outermost. In rev-vdW-DF2 it had the lowest surface energy, by only 2.8%, of 36 endings of 9 low-index faces that aren't polar, each in its smallest cell, at chemical potentials midway between those of the film's equilibria with its two neighbouring solids. In rev-vdW-DF2's tests of this slab with Cl, CO and an adatom, a finer k-mesh than the energies' moved an energy of adsorption by up to 0.02 eV (1.3%), a wider cell (where the site was the same) by 0.03 eV (2.3%), and more held layers by 0.10 eV (7.1%), where the percentages are of those energies' mean size. By rev-vdW-DF2's static energies this ending would take up more Si even at the film's Si-poor limit, so a lone fragment here binds to a face that would probably be partly covered.", "method": "Plane-wave PAW DFT. rev-vdW-DF2 made the structures and vibrations, from starts that learned potentials proposed, and r²SCAN+rVV10, optB88-vdW and RPBE are single points on those structures. optB88-vdW is close kin to rev-vdW-DF2, so their agreement shows little, and RPBE has no dispersion, so it binds large fragments too weakly. A star marks what is adsorbed. Each fragment is alone in its cell on a clean face, where a film that grows is crowded and rough. Energies are electronic, with no zero-point energy unless they say so. The slab is Zr18Si36, with its lowest 30 atoms held, in a cell of 0.92 nm² by 25 Å, with a dipole correction. Its k-mesh is 2×2 shifted for structures and 3×3 for energies, which are extrapolated from a Gaussian smearing of 0.2 eV. Each energy had a search for lower electronic states. rev-vdW-DF2's also tested for a magnet, and the other methods have spin only where it found one. Free molecules and solids were relaxed in rev-vdW-DF2 too, in cells and meshes of their own, and each method has one cutoff for them and the slab. Atoms count as bonded within 1.22 times the sum of their covalent radii plus 0.1 Å, and hollows of different stacking aren't told apart. Wavenumbers are with the slab held still, so by the reduced mass the stretch of a bond to one of its atoms is too low, by up to about half where that atom is much the lighter.", "search": "The learned potential PET-MAD relaxed 40 starts, which were made by docking it at random sites. It then tried 16 changes to the lowest. Another learned potential relaxed 48 more starts. DFT relaxed 2 of the proposed structures.", "known_errors": ["Against 9 binding energies of H, O and small molecules on Ru, Rh and Ir, derived from measurements, the mean absolute error was 0.33 eV (29% of the mean size) in rev-vdW-DF2, 0.49 (43%) in r²SCAN+rVV10, 0.33 (29%) in optB88-vdW and 0.29 (25%) in RPBE. In rev-vdW-DF2, all of them were too strong. RPBE's error is mostly that of NH₃ and two alkanes, which it binds too weakly or not at all. In rev-vdW-DF2, 7 differences between them of over 0.2 eV (0.61 on average) were 25% off, and 100% had the right sign. So rev-vdW-DF2 missed our pass mark (0.2 eV and 25%, with differences under 50% off and 85% right in sign). Trends between faces are barely tested. No measured case had a halogen, a precursor or a large ligand, or was on Mo or a compound.", "In all 26 whole reactions that were checked against tabulated enthalpies (of metal halides, carbonyls and RuO₄), all four methods put the way from the gaseous precursor to the film too far uphill, by a mean 1.6 to 1.9 eV a molecule (47% to 57% of the mean size). Their spread doesn't show this error, and how it's shared among the steps is unknown.", "A random 75 early fragments were searched again, about three times as hard and from another seed. In rev-vdW-DF2 that found a state over 0.1 eV lower (3% of a mean formation energy) in 6 of them, by at most 0.8 eV. The larger ones among them had had about 50 to 65 starts on PET-MAD, where later ones have 112."], "formation_energy_eV": {"reaction": "Zr(solid) + HF(g) → ZrF* + 0.5 H2(g)", "rev-vdW-DF2": -2.79, "r²SCAN+rVV10": -3.0, "optB88-vdW": -2.83, "RPBE": -2.68, "range": "0.32 eV, 11% of their mean size (0.21 eV without RPBE)", "signs": "agree"}, "in_rev-vdW-DF2": {"bonded": "Zr to 4 Si and 2 Zr", "bonds_to_the_slab_Å": {"Zr1–Si(s)": [2.65, 2.65, 2.9, 3.17], "Zr1–Zr(s)": [3.14, 3.14]}, "own_bonds_Å": {"Zr1–F2": 1.92}, "bader_charge_e": 0.86, "bader_charges_e": {"Zr1": 1.54, "F2": -0.69}, "work_function_eV": {"clean": 4.95, "with_it": 5.24}, "d_band_centre_of_the_bonded_atoms_when_clean_eV": 1.31, "largest_move_of_a_slab_atom_Å": 0.15, "wavenumbers_cm-1": "61 73 135 145 185 616", "structure_Å": "Zr1 0.00 0.00 0.85; F2 -0.33 0.23 2.73; Si(s) 0.43 -0.29 -1.99; Zr(s) -0.11 2.41 -1.16; Zr(s) -2.27 -0.81 -1.16; Si(s) 0.03 -2.35 -0.38; Si(s) 2.19 0.86 -0.38; Si(s) -2.54 1.71 0.03"}, "run_times": ["a search for a fragment's poses with the learned potential PET-MAD (56 atoms): 138 s on 16 vCPUs (AMD EPYC).", "relaxations with a learned potential, and not DFT (56 atoms): 8 s on one shared H100.", "rev-vdW-DF2 relaxation of a slab, 3 runs (54 to 56 atoms): 18 to 125 s each on 16 vCPUs (AMD EPYC).", "rev-vdW-DF2 single point on a slab, with a search for lower electronic states, 3 runs (54 to 56 atoms): 11 to 104 s each on 16 vCPUs (AMD EPYC).", "r²SCAN+rVV10 single point on a slab, with a search for lower electronic states, 2 runs (54 to 56 atoms): 105 to 128 s each on 16 vCPUs (Intel Xeon).", "optB88-vdW single point on a slab, with a search for lower electronic states, 2 runs (54 to 56 atoms): 34 to 50 s each on 16 vCPUs (AMD EPYC, Intel Xeon).", "RPBE single point on a slab, with a search for lower electronic states, 2 runs (54 to 56 atoms): 16 to 17 s each on 16 vCPUs (AMD EPYC).", "rev-vdW-DF2 force constants of an adsorbate by finite differences in the DFT code (56 atoms): 68 s on 16 vCPUs (AMD EPYC)."]}